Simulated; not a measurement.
{"formula": "BaLaAgS3", "space_group": "Pnma", "property": "relaxed structure and formation energy", "method": {"name": "r²SCAN+rVV10", "program": "dft"}, "notes": ["A learned potential took the relaxation's first steps, and DFT finished it. No distortion of lower symmetry was looked for, except any that an order of spins or orbitals brings, so the crystal may be unstable against one.", "The hull is built from a list of measured and predicted phases of these elements, in the same method. Most of those were relaxed by a learned potential and then loosely by DFT, which in a few left the potential's cell as it was.", "In our tests the cohesive energies of 22 transition metals missed by 0.4 eV per atom on average, and a compound carries its elements' errors in proportion.", "A label such as S1 counts that element's sites, in the structure's order.", "r²SCAN+rVV10 puts Cu's and Ag's filled d levels too high, so such a compound's gap is typically 0.6 to 1.1 eV too narrow, and can close."], "structure": {"cell": {"a": 11.448, "b": 4.367, "c": 11.967}, "sites": [["Ag", "4c", 0.2522, 0.25, 0.2163], ["Ba", "4c", 0.1837, 0.25, 0.4993], ["La", "4c", 0.0095, 0.25, 0.8176], ["S", "4c", 0.1017, 0.25, 0.0586], ["S", "4c", 0.2766, 0.25, 0.8127], ["S", "4c", 0.4598, 0.25, 0.149]], "relaxed_in": "r²SCAN+rVV10", "before_relaxation": {"source": "a calculated one from the Open Quantum Materials Database", "space_group": "Pnma", "cell": {"a": 11.5, "b": 4.381, "c": 12.122}, "sites": [["Ag", "4c", 0.2504, 0.25, 0.2149], ["Ba", "4c", 0.1831, 0.25, 0.4985], ["La", "4c", 0.0084, 0.25, 0.8168], ["S", "4c", 0.0992, 0.25, 0.0598], ["S", "4c", 0.2742, 0.25, 0.8144], ["S", "4c", 0.4599, 0.25, 0.1506]]}}, "values": {"formation_energy_eV_per_atom": -1.94, "energy_above_hull_meV_per_atom": 13, "cohesive_energy_eV_per_atom": 5.08, "band_gap_eV": 1.84, "gap_is_direct": true, "least_direct_gap_eV": 1.84, "density_g_per_cm3": 5.33, "volume_Å3_per_atom": 24.93, "magnetic_order": "none", "dimensions_of_bonding": 3, "is_polar": false, "nearest_neighbours_Å": {"Ag–S": 2.49, "La–S": 2.93, "Ba–S": 3.12}, "neighbours": {"Ag": "4 S (2 at 2.49, 1 at 2.51 and 1 at 2.56 Å) [AgS₄ tetrahedron, angles 105 to 122°]", "Ba": "7 S at 3.12 to 3.36 Å [1 more S at 3.90 Å]", "La": "7 S at 2.93 to 3.09 Å", "S1": "1 Ag at 2.56 Å, 3 La (2 at 2.93 and 1 at 3.07 Å) and 2 Ba at 3.36 Å", "S2": "2 Ag at 2.49 Å (122° apart), 2 La at 3.06 and 3.09 Å and 2 Ba at 3.16 Å", "S3": "1 Ag at 2.51 Å, 2 La at 2.99 Å and 3 Ba (1 at 3.12 and 2 at 3.27 Å)"}, "shortest_distances_of_other_pairs_Å": {"Ag–Ba": 3.47, "Ag–La": 3.7}, "lowest_mixture_of_other_formulas": [{"formula": "Ba2LaAg5S6", "space_group": "C2/m", "share_of_atoms": 0.467, "formation_energy_eV_per_atom": -1.266, "structure_is_from": "the Materials Project"}, {"formula": "BaLa2S4", "space_group": "Pnma", "share_of_atoms": 0.467, "formation_energy_eV_per_atom": -2.527, "structure_is_by_analogy": true}, {"formula": "BaS", "space_group": "Fm-3m", "share_of_atoms": 0.067, "formation_energy_eV_per_atom": -2.448, "structure_is_from": "the Materials Project"}], "energy_above_that_mixture_meV_per_atom": -7}, "notes_on_the_results": {"notes": ["Through its 4 S, Ag shares edges with 3 Ba and 4 La, and corners with 2 Ag (Ag–S–Ag 122°), 3 Ba and 1 La. Through its 7 S, Ba shares faces with 2 Ba, edges with 3 Ag, 2 Ba and 6 La, and corners with 3 Ag and 4 La. Through its 7 S, La shares edges with 4 Ag, 6 Ba and 4 La, and corners with 1 Ag, 4 Ba and 2 La.", "The formation energy is relative to fcc Ag, bcc Ba, double hcp La and orthorhombic S₈.", "The crystal lies 13 meV per atom above another structure of this formula, one from OQMD in space group Pnma too but with its atoms arranged differently. That structure has a formation energy of −1.953 eV per atom and 26.0 Å³ per atom, and is listed with 24 atoms in its primitive cell. On its own mesh of k-points, that structure's gap is 2.1 eV in r²SCAN+rVV10.", "No moments survive from a start with parallel spins.", "The band gap is direct, at Γ."], "on_the_method": {"known_error": "On compounds with a large volume per atom in our tests, it missed measured formation enthalpies by 0.06 eV per atom and volumes by 1.7% on average. Its competing phases and elements may have used any of our builds. Put on one zero, their energies agreed within 0.13 meV per atom in nine of ten, but about one magnetic run in fifty ended in another state."}}, "run_times": {"relaxation_and_ground_state": ["The learned potential PET-MAD, first guess at the structure, which DFT may not use (24 atoms): 12 s on 4 vCPUs (AMD EPYC).", "r²SCAN+rVV10 single point, 2 runs (24 atoms): 14 s (20 k-points, spin-polarised) and 19 s (84 k-points) on 16 vCPUs (Intel Xeon).", "r²SCAN+rVV10 relaxation (24 atoms, 20 k-points, 6 steps): 19 s on 16 vCPUs (Intel Xeon).", "r²SCAN+rVV10 single point with band energies, 2 runs (24 atoms, 20 k-points): 15 s (bands at 8 k-points) and 29 s (bands at 54 k-points) on 16 vCPUs (Intel Xeon).", "r²SCAN+rVV10 single point with band energies (24 atoms, 20 k-points, bands at 4 k-points): 30 s on 4 vCPUs (Intel Xeon).", "Together these used 28 vCPU-minutes."]}}